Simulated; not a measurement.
{"formula": "C6H12PON3", "space_group": "R3m", "property": "electric field gradients and quadrupole couplings", "method": {"name": "r²SCAN+rVV10", "program": "dft", "known_error": "In our tests on 74 crystals, 83 quadrupole couplings of various elements lay typically 10% from the measured ones, and within 25% four times in five, though small ones can be far off."}, "notes": ["The gradients are for atoms at rest. Vzz is the tensor's principal value of largest size. A coupling is the size of eQVzz/h, for the isotope's tabulated quadrupole moment Q (Stone, IAEA, INDC(NDS)-0833, 2021). A site's number counts its element's sites in the structure's order.", "Our tests had no ²H, and no ¹⁴N in a molecule. Where water or a CH₃, NH₃ or NH₄ group turns, a measured coupling is an average, and can be far smaller.", "The remaining notes are on the crystal's structure and ground state.", "In a crystal of molecules, the gap in r²SCAN+rVV10 was typically 35 to 45% narrower than by G₀W₀ in our tests."], "caution": "Some of these results are doubtful; see the notes after them.", "values": {"sites": {"C1": {"Vzz_1e21_V_per_m2": -2.7, "asymmetry": 0.84}, "C2": {"Vzz_1e21_V_per_m2": 2.3, "asymmetry": 0.28}, "H1": {"Vzz_1e21_V_per_m2": 2.57, "asymmetry": 0.04, "isotope": "2H", "quadrupole_coupling_size_MHz": 0.177, "highest_NQR_line_MHz": 0.135}, "H2": {"Vzz_1e21_V_per_m2": 2.61, "asymmetry": 0.07, "isotope": "2H", "quadrupole_coupling_size_MHz": 0.181, "highest_NQR_line_MHz": 0.139}, "H3": {"Vzz_1e21_V_per_m2": 2.71, "asymmetry": 0.08, "isotope": "2H", "quadrupole_coupling_size_MHz": 0.187, "highest_NQR_line_MHz": 0.144}, "P": {"Vzz_1e21_V_per_m2": -0.36, "asymmetry": 0.0}, "O": {"Vzz_1e21_V_per_m2": 7.9, "asymmetry": 0.0, "isotope": "17O", "quadrupole_coupling_size_MHz": 4.89, "highest_NQR_line_MHz": 1.47}, "N": {"Vzz_1e21_V_per_m2": -10.9, "asymmetry": 0.19, "Vzz_axis": "at 70° to its shortest bond (to C)", "isotope": "14N", "quadrupole_coupling_size_MHz": 5.38, "highest_NQR_line_MHz": 4.29}}}, "structure": {"cell": {"a": 9.167, "c": 7.276}, "sites": [["C", "9b", 0.0866, 0.9134, 0], ["C", "9b", 0.2315, 0.7685, 0.4043], ["H", "9b", 0.0856, 0.9144, 0.1501], ["H", "9b", 0.1516, 0.8484, 0.9501], ["H", "18c", 0.0989, 0.3922, 0.364], ["P", "3a", 0, 0, 0.6214], ["O", "3a", 0, 0, 0.4158], ["N", "9b", 0.2438, 0.7562, 0.6055]], "relaxed_in": "r²SCAN+rVV10", "starting_structure": "a measured one from the Crystallography Open Database"}, "ground_state": {"method": "r²SCAN+rVV10", "program": "dft", "energy_above_hull_meV_per_atom": 225, "magnetic_order": "none"}, "notes_on_the_results": {"notes": ["By Löwdin's projections, N's p orbital along the axis of Vzz holds 1.69 electrons, and the two across it 1.13 each on average. These counts move charge from anions to cations, so they compare only between sites with like neighbours, and to about 0.03 electron. In our tests such counts followed large changes of a gradient, but not always those of about 10%.", "Where the asymmetry is near 1, Vzz's sign and axis say little."]}, "run_times": {"this_property": ["r²SCAN+rVV10 single point with electric field gradients (23 atoms, 208 k-points): 12 s on 4 vCPUs (Intel Xeon).", "r²SCAN+rVV10 single point (23 atoms, 208 k-points): 18 s on 4 vCPUs (Intel Xeon).", "Together these used 2.0 vCPU-minutes."]}}